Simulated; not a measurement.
{"step": "RuCl* → Ru* + Cl*", "covered_by": "CH3*, 6 in the cell, or 5.6 a nm²", "face": "RuAl(100)", "about": "Part of a network of reactions for the thermal atomic layer deposition of RuAl on itself. The slab was cut from the crystal at rev-vdW-DF2's lattice (a = 2.993 Å), and is 8.8 Å thick, with its lowest 57% of atoms held and Al outermost. In rev-vdW-DF2 it had the lowest surface energy of 8 endings of 5 low-index faces that aren't polar, each in its smallest cell, at chemical potentials midway between those of the film's equilibria with its two neighbouring solids. In rev-vdW-DF2's tests of this slab with Cl, CO and an adatom, a finer k-mesh than the energies' moved an energy of adsorption by up to 0.02 eV (0.9%), a wider cell (where the site was the same) by 0.02 eV (0.9%), and more held layers by 0.02 eV (1.2%), where the percentages are of those energies' mean size.", "method": "Plane-wave PAW DFT in our DFT code. rev-vdW-DF2 made the structures and vibrations, from starts that learned potentials proposed, and r²SCAN+rVV10, optB88-vdW and RPBE are single points on those structures. optB88-vdW is close kin to rev-vdW-DF2, so their agreement shows little. RPBE has no dispersion, so it binds large fragments too weakly, to the slab and to each other. A star marks what is adsorbed. Energies are electronic, with no zero-point energy unless they say so. PET-MAD ran with D3 dispersion. The slab is Al48Ru36, with its lowest 48 atoms held, in a cell of 1.07 nm² by 25 Å, with a dipole correction. Its k-mesh is 2×2 shifted for structures and 3×3 for energies, which are extrapolated from a Gaussian smearing of 0.2 eV. Each energy had a search for lower electronic states. rev-vdW-DF2's also tested for a magnet, and the other methods have spin only where it found one. In a bond or a structure the slab's atoms are marked (s) and the layer's (l), and z is from the slab's highest atom under the layer alone. Atoms count as bonded within 1.22 times the sum of their covalent radii plus 0.1 Å, and hollows of different stacking aren't told apart. Wavenumbers are with the slab held still, so by the reduced mass the stretch of a bond to one of its atoms is too low, by up to about half where that atom is much the lighter. The layer is held still too, so the stretch of a heavy atom's bond to one of its light atoms can be several times too low. The layer's copies are spectators, and whatever the equation names is added to them. Every structure has that same count, which stay whole on the slab but are arranged anew, and its energy is taken against the layer alone, as its own search arranged it, which needn't be the lowest way. What is added can squeeze the spectators into the rest of a small cell, which can cost more than on a wide face at this coverage. Only a metal atom that is added, bare or in a complex, may bond to spectators, and not if one of its ligands is their like. Any other bond to one counts as another species, and so as another step. Whether such a layer would form, or last at a process's temperature, isn't tested here. Each reactant and product is at its lowest found, in a cell of its own with the whole layer.", "the_layer_alone_in_rev-vdW-DF2": {"copies_by_their_bonds": {"C to 1 Al": 6}}, "search": "The learned potential PET-MAD began 18 scans and 40 guesses with the bonds half made, tried tops in 64 further arrangements of the spectators, and refined the lowest. DFT tried 1 of its lowest paths, and a lower one may exist. Moves between sites, of the spectators too, are taken to be faster than the step.", "known_errors": ["Against 15 barriers of small molecules on Ru, Rh, Ir and NiAl, derived from measurements (three are those of functionals that match molecular beams, one of them RPBE), the mean absolute error was 0.41 eV (46% of the mean size) in rev-vdW-DF2, 0.50 (55%) in r²SCAN+rVV10, 0.35 (39%) in optB88-vdW and 0.16 (18%) in RPBE. On average rev-vdW-DF2 put the 7 from the gas 0.56 eV (77%) too low, the 5 splittings on the surface 0.29 eV (31%) too low and the 3 recombinations 0.28 eV (22%) too high. In rev-vdW-DF2, 29 differences between them of over 0.2 eV (0.87 on average) were 58% off, and 86% had the right sign. So rev-vdW-DF2 missed our pass mark (0.2 eV and 25%, with differences under 50% off and 85% right in sign). RPBE met it. Trends between faces are barely tested. No measured case had a halogen, a precursor or a large ligand, or was on Mo or a silicide.", "In all 26 whole reactions that were checked against tabulated enthalpies (of metal halides, carbonyls and RuO₄), all four methods put the way from the gaseous precursor to the film too far uphill, by a mean 1.6 to 1.9 eV a molecule (47% to 57% of the mean size). Their spread doesn't show this error, and how it's shared among the steps is unknown.", "That check is of clean faces. Among spectators only two values were checked, water's binding among O on Ru and CO's barrier to burning among O on Rh (with 0.44 of a layer, against the measured 0.5), and the mean absolute error was 0.18 eV (20% of the mean size) in rev-vdW-DF2, 0.33 (37%) in r²SCAN+rVV10, 0.18 (21%) in optB88-vdW and 0.27 (30%) in RPBE. These are too few for a pass.", "A lower arrangement may exist. A fragment that is no step's reactant has seldom had such a start.", "Of 161 random states and tops on covered faces, a search twice as long from another seed found one lower by over 0.1 eV for 29 (18%), by 1.12 eV at most, and only a higher one for 25. It found one for 1 of the 2 that had none.", "In 14 random cases with no spin in the narrower cells, VASP's r²SCAN+rVV10 gave the saddles' heights over their two ends within 0.008 eV of this program's on average (1.0% of their mean size), and 0.04 eV at worst."], "outcome": "The top is a saddle that was converged on DFT's forces, with a negative curvature along its mode. DFT relaxations from its two sides gave the structures before and after it. Those could stop at 0.05 eV/Å, so either may be a shelf and no true minimum.", "top_above_the_reactants_eV": {"covered": {"rev-vdW-DF2": 0.07, "r²SCAN+rVV10": 0.08, "optB88-vdW": 0.06, "RPBE": 0.05, "range": "0.03 eV, of values near zero (0.02 eV without RPBE)"}, "clean": {"rev-vdW-DF2": 0.56, "r²SCAN+rVV10": 0.62, "optB88-vdW": 0.53, "RPBE": 0.64}}, "top_above_the_products_eV": {"covered": {"rev-vdW-DF2": 0.28, "r²SCAN+rVV10": 0.27, "optB88-vdW": 0.28, "RPBE": 0.31, "range": "0.04 eV, 14% of their mean size (0.01 eV without RPBE)"}, "clean": {"rev-vdW-DF2": 0.5, "r²SCAN+rVV10": 0.49, "optB88-vdW": 0.52, "RPBE": 0.58}}, "reaction_energy_eV": {"covered": {"rev-vdW-DF2": -0.21, "r²SCAN+rVV10": -0.18, "optB88-vdW": -0.22, "RPBE": -0.26, "range": "0.08 eV, 37% of their mean size (0.04 eV without RPBE)", "signs": "agree"}, "clean": {"rev-vdW-DF2": 0.06, "r²SCAN+rVV10": 0.13, "optB88-vdW": 0.0, "RPBE": 0.06}}, "rise_of_the_top_from_the_clean_face_eV": {"rev-vdW-DF2": -0.06, "r²SCAN+rVV10": -0.49, "optB88-vdW": 0.12, "RPBE": 0.47, "range": "0.96 eV, 337% of their mean size (0.61 eV without RPBE)", "signs": "differ"}, "rates": {"about": "By transition-state theory, at kT/h over the highest in free energy of the top and the two sides, with no tunnelling, diffusion or count of equivalent paths. Where two fragments meet, a constant is per site, and is to be multiplied by both coverages. The adsorbate's atoms vibrate harmonically on a rigid slab, with imaginary modes and those under 50 cm⁻¹ raised to that, which understates the entropy of what is loosely bound. They leave out the layer's own vibrations and the entropy of its arrangements.", "°C": [200, 300, 400], "forward": {"rev-vdW-DF2_zero_point_change_to_the_top_eV": -0.01, "rev-vdW-DF2_prefactor_over_the_top_at_300_°C_per_s": "3.6e+12", "log10_rate_constant_per_s": {"rev-vdW-DF2": [11.9, 12.0, 12.1], "r²SCAN+rVV10": [11.8, 11.9, 12.0], "optB88-vdW": [12.0, 12.1, 12.2], "RPBE": [12.1, 12.2, 12.3], "range": [0.3, 0.3, 0.3], "range_without_RPBE": [0.2, 0.2, 0.2]}}, "backward": {"rev-vdW-DF2_zero_point_change_to_the_top_eV": -0.01, "rev-vdW-DF2_prefactor_over_the_top_at_300_°C_per_s": "2.4e+12", "log10_rate_constant_per_s": {"rev-vdW-DF2": [9.5, 10.0, 10.4], "r²SCAN+rVV10": [9.6, 10.1, 10.4], "optB88-vdW": [9.5, 10.0, 10.4], "RPBE": [9.1, 9.7, 10.1], "range": [0.5, 0.4, 0.3], "range_without_RPBE": [0.1, 0.1, 0.0]}}}, "in_rev-vdW-DF2": {"apart": {"RuCl*": "Ru to 4 Al and 1 Ru; Cl to 1 Al; Ru to a spectator's C (×2)", "Ru*": "Ru to 4 Al and 1 Ru; Ru to a spectator's C (×2)", "Cl*": "Cl to 2 Al"}, "along_the_path": {"before": {"eV_against_the_top_on_the_structures_mesh": -0.08, "parting_Ru1–Cl2_Å": 2.68, "bonded": "Ru to 4 Al and 1 Ru; Cl to 1 Al; Ru to a spectator's C (×2)"}, "top": {"eV_against_the_top_on_the_structures_mesh": 0.0, "parting_Ru1–Cl2_Å": 3.11, "bonded": "Ru to 4 Al and 1 Ru; Cl to 1 Al; Ru to a spectator's C (×2)"}, "after": {"eV_against_the_top_on_the_structures_mesh": -0.28, "parting_Ru1–Cl2_Å": 4.13, "bonded": "Ru to 4 Al and 1 Ru; Cl to 1 Al; Ru to a spectator's C (×2)"}}, "at_the_top": {"bonds_to_the_slab_Å": {"Ru1–Al(s)": [2.45, 2.49, 2.52, 2.58], "Ru1–Ru(s)": [2.95], "Cl2–Al(s)": [2.32]}, "bader_charge_e": -1.77, "bader_charges_e": {"Ru1": -0.97, "Cl2": -0.8}, "work_function_eV": {"the_layer_alone": 4.9, "with_it": 4.73}, "wavenumbers_cm-1": "46i 96 144 194 223 241", "to_the_nearest_spectators_Å": ["Ru1–C(l) 2.15", "Ru1–C(l) 2.19", "Cl2–H(l) 2.82"], "structure_Å": "Ru1 0.00 0.00 1.29; Cl2 0.06 -3.03 2.00; Ru(s) 0.10 -0.10 -1.66; Al(s) -1.96 -0.46 -0.17; Al(s) -0.27 1.94 -0.17; Al(s) 2.08 0.34 -0.11; Al(s) 0.48 -2.13 -0.09; C(l) 1.98 0.19 2.09; C(l) -2.07 -0.19 1.99; H(l) 1.61 -5.36 2.41"}}, "run_times": ["a search for a fragment's layers with the learned potential PET-MAD (140 atoms): 3,608 s on 16 vCPUs (AMD EPYC).", "anneals by molecular dynamics, and relaxations with a learned potential, and not DFT (108 atoms): 121 s on one shared H100.", "relaxations with a learned potential, and not DFT (108 atoms): 1 s on one shared H100.", "rev-vdW-DF2 relaxation of a slab in our DFT code, 5 runs (108 atoms): 53 to 168 s each on 16 vCPUs (AMD EPYC).", "rev-vdW-DF2 single point on a slab in our DFT code, with a search for lower electronic states, 3 runs (108 to 110 atoms): 84 to 462 s each on 16 vCPUs (AMD EPYC, Intel Xeon).", "a search for a fragment's poses with the learned potential PET-MAD (86 atoms): 131 s on 16 vCPUs (AMD EPYC).", "a search for a step's saddles with the learned potential PET-MAD, 2 runs (86 to 110 atoms): 477 to 1,350 s each on 16 vCPUs (AMD EPYC, Intel Xeon).", "a search for a fragment's poses among spectators with the learned potential PET-MAD (110 atoms): 455 s on 16 vCPUs (Intel Xeon).", "rev-vdW-DF2 search for a saddle and its ends in our DFT code, with the learned potential PET-MAD choosing the steps (110 atoms): 406 s on 16 vCPUs (AMD EPYC).", "r²SCAN+rVV10 single point on a slab in our DFT code, with a search for lower electronic states, 2 runs (108 to 110 atoms): 128 to 163 s each on 16 vCPUs (AMD EPYC).", "optB88-vdW single point on a slab in our DFT code, with a search for lower electronic states, 2 runs (108 to 110 atoms): 47 to 63 s each on 16 vCPUs (AMD EPYC).", "RPBE single point on a slab in our DFT code, with a search for lower electronic states, 2 runs (108 to 110 atoms): 37 to 38 s each on 16 vCPUs (AMD EPYC, Intel Xeon).", "rev-vdW-DF2 force constants of an adsorbate by finite differences in our DFT code (110 atoms): 414 s on 16 vCPUs (Intel Xeon)."]}